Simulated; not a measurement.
{"formula": "Ce3NdPm2N6", "space_group": "C2/m", "property": "magnetic ground state among collinear orders", "method": {"name": "r²SCAN", "program": "our DFT code", "known_error": "On compounds of Ce, Yb and the actinides in our tests, it told rightly whether a magnet has a net moment or is an antiferromagnet in 29 of 41, and gave moments to 30 of 43 that have no magnetic order. Its competing phases and elements may have used any of our builds. Put on one zero, their energies agreed within 0.13 meV per atom in nine of ten, but about one magnetic run in fifty ended in another state."}, "notes": ["The moments are spins alone, and a site's is that within a sphere whose radius is about 0.4 of its atom's shortest bond.", "A label such as Ce1 counts that element's sites, in the structure's order.", "Nd and Pm are calculated as trivalent, with their 4f electrons held in the core, so those moments and levels are left out. Their PAW files are pslibrary's, regenerated with an added f projector that was set by agreement with VASP.", "r²SCAN leaves the 4f electron of trivalent Ce at the Fermi level, which can make an insulator a metal. A partly filled 4f shell has several states in r²SCAN, and a calculation can end in one that is up to 0.1 eV per atom above the lowest.", "r²SCAN can give a metal moments that are too large, or that the real one lacks, and can choose the wrong order.", "The moment on Ce is the spin alone, without the orbital moment, which opposes the spin and is usually larger."], "caution": "Some of these results are doubtful; see the notes after them.", "structure": {"cell": {"a": 6.229, "b": 10.79, "c": 6.234, "beta": 109.43}, "sites": [["Ce", "2a", 0, 0, 0], ["Ce", "4g", 0, 0.3331, 0], ["Nd", "2d", 0, 0.5, 0.5], ["Pm", "4h", 0, 0.1667, 0.5], ["N", "4i", 0.2509, 0, 0.7594], ["N", "8j", 0.2458, 0.1677, 0.2404]], "relaxed_in": "r²SCAN", "starting_structure": "a calculated one from the Alexandria database"}, "values": {"magnetic_order_without_the_4f_moments_of_Nd_and_Pm": "antiferromagnetic", "kind_of_order_is_decided_in_this_method": true, "net_moment_without_the_4f_moments_of_Nd_and_Pm_μB_per_formula_unit": 0.0, "site_moments_without_the_4f_moments_of_Nd_and_Pm_μB": {"Ce1": [0.46, -0.46], "Ce2": [0.46, -0.46]}, "list_of_orders": [{"order": "the ground state's order (spins opposed in none of the Ce2–Ce2 pairs at 3.60 Å, 1/4 of the Ce1–Ce1 pairs at 6.23 Å and 2/5 of the Ce2–Ce2 pairs at 6.23 Å)", "energy_meV_per_magnetic_atom": -3.9}, {"order": "parallel spins", "energy_meV_per_magnetic_atom": 0}, {"order": "spins opposed in 1/3 of the Ce2–Ce2 pairs at 3.60 Å, 5/8 of the Ce1–Ce1 pairs at 6.23 Å and half of the Ce2–Ce2 pairs at 6.23 Å", "energy_meV_per_magnetic_atom": 6.7}]}, "ground_state": {"method": "r²SCAN", "program": "our DFT code", "energy_above_hull_meV_per_atom": 0}, "notes_on_the_results": {"notes": ["By their coarse meshes of k-points, the list's energies can be several meV off.", "Spins are parallel out to 3.60 Å, and opposed in 1/4 of the Ce1–Ce1 pairs at 6.23 Å and in 2/5 of the Ce2–Ce2 pairs at 6.23 Å. The spins form alternating (001) layers, 5.9 Å apart.", "This is the lowest state found from 15 collinear starts. The list's distances and energies, per Ce, are from rougher runs with fewer k-points, on the structure relaxed from parallel spins. With the full k-points, and relaxed only where that promised a gain, this state lies 4.3 meV per Ce below parallel spins. Relaxing this order promised next to no gain, so its structure is the one to which the parallel start relaxed. The list leaves out further states, from +9.8 up."]}}